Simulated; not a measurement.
{"formula": "YAlWO6", "space_group": "P-31c", "property": "relaxed structure and formation energy", "method": {"name": "r²SCAN", "program": "dft", "known_error": "On oxides and halides in our tests, it missed measured formation enthalpies by 0.07 eV per atom and volumes by 1% on average. Its competing phases and elements may have used any of our builds. Put on one zero, their energies agreed within 0.13 meV per atom in nine of ten, but about one magnetic run in fifty ended in another state."}, "notes": ["A learned potential took the relaxation's first steps, and DFT finished it. No distortion of lower symmetry was looked for, except any that an order of spins or orbitals brings, so the crystal may be unstable against one.", "The values with spin–orbit coupling rest on a further run, with no atom moved. All the others leave it out.", "The hull is built from a list of measured and predicted phases of these elements, in the same method. Most of those were relaxed by a learned potential and then loosely by DFT, which in a few left the potential's cell as it was.", "In our tests the cohesive energies of 22 transition metals missed by 0.4 eV per atom on average, and a compound carries its elements' errors in proportion.", "Our list of phases has no other structure of this formula, so none was compared.", "In a wide-gap oxide of Ti, V, Nb, Ta, Mo or W, the gap in r²SCAN is typically 0 to 15% below the measured edge of absorption, by our tests."], "structure": {"cell": {"a": 5.009, "c": 9.733}, "sites": [["Y", "2b", 0, 0, 0], ["Al", "2c", "1/3", "2/3", 0.25], ["W", "2d", "2/3", "1/3", 0.25], ["O", "12i", 0.0024, 0.3674, 0.1421]], "relaxed_in": "r²SCAN", "before_relaxation": {"source": "a calculated one from the Alexandria database", "space_group": "P-31c", "cell": {"a": 5.08, "c": 9.837}, "sites": [["Y", "2b", 0, 0, 0], ["Al", "2c", "1/3", "2/3", 0.25], ["W", "2d", "2/3", "1/3", 0.25], ["O", "12i", 0.004, 0.3665, 0.1418]]}}, "values": {"formation_energy_eV_per_atom": -3.074, "energy_above_hull_meV_per_atom": 28, "cohesive_energy_eV_per_atom": 6.71, "band_gap_eV": 3.55, "gap_is_direct": false, "least_direct_gap_eV": 3.6, "density_g_per_cm3": 6.22, "volume_Å3_per_atom": 11.75, "magnetic_order": "none", "formation_energy_with_spin_orbit_eV_per_atom": -3.068, "band_gap_with_spin_orbit_eV": 3.47, "least_direct_gap_with_spin_orbit_eV": 3.49, "dimensions_of_bonding": 3, "is_polar": false, "nearest_neighbours_Å": {"Al–O": 1.9, "W–O": 1.92, "Y–O": 2.3}, "neighbours": {"Y": "6 O at 2.30 Å [YO₆ octahedron]", "Al": "6 O at 1.90 Å [AlO₆ octahedron, angles 82 to 94°]", "W": "6 O at 1.92 Å [WO₆ octahedron, angles 81 to 94°]", "O": "1 Al at 1.90 Å, 1 W at 1.92 Å (Al–O–W 98°) and 1 Y at 2.30 Å"}, "shortest_distances_of_other_pairs_Å": {"Al–W": 2.89, "Y–Al": 3.78, "Y–W": 3.78}, "lowest_mixture_of_other_formulas": [{"formula": "Y2W3O12", "space_group": "C2/c", "share_of_atoms": 0.472, "formation_energy_eV_per_atom": -2.866, "structure_is_by_analogy": true}, {"formula": "Al2O3", "space_group": "R-3c", "share_of_atoms": 0.278, "formation_energy_eV_per_atom": -3.308, "structure_is_from": "the Materials Project"}, {"formula": "Y2WO6", "space_group": "P2/c", "share_of_atoms": 0.25, "formation_energy_eV_per_atom": -3.321, "structure_is_from": "the Materials Project"}], "energy_above_that_mixture_meV_per_atom": 28}, "notes_on_the_results": {"notes": ["Through its 6 O, Y shares corners with 6 Al and 6 W. Through its 6 O, Al shares edges with 3 W, and corners with 6 Y. Through its 6 O, W shares edges with 3 Al, and corners with 6 Y.", "The formation energy is relative to hcp Y (ferromagnetic in r²SCAN, unlike the real metal; the moments lower that metal by about 40 meV per Y atom), fcc Al, bcc W and O₂ molecules.", "No moments survive from a start with parallel spins.", "The band gap is indirect, from a point near k = (0.33, 0, 0) to Γ. The least direct gap lies at Γ. Here k is in the reciprocal axes of the conventional cell."]}, "run_times": {"relaxation_and_ground_state": ["The learned potential PET-MAD, first guess at the structure, which DFT may not use (18 atoms): 16 s on 4 vCPUs (AMD EPYC).", "r²SCAN single point, 3 runs (18 atoms): from 9 s (32 k-points) to 16 s (256 k-points) on 4 vCPUs (AMD EPYC), summing to 36 s.", "r²SCAN relaxation (18 atoms, 48 k-points, 5 steps): 11 s on 4 vCPUs (AMD EPYC).", "r²SCAN single point with band energies, 2 runs (18 atoms, 48 k-points): 11 s (bands at 15 k-points) and 17 s (bands at 51 k-points) on 4 vCPUs (AMD EPYC).", "r²SCAN+SOC single point with band energies (18 atoms, 32 k-points, bands at 9 k-points): 9 s on 16 vCPUs (AMD EPYC).", "Together these used 8.5 vCPU-minutes."]}}